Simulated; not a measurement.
{"formula": "Zr2TiAl", "space_group": "P4/mmm", "property": "relaxed structure and formation energy", "method": {"name": "r²SCAN", "program": "dft", "known_error": "On alloys and other crystals with few anions or none in our tests, it missed measured formation enthalpies by 0.05 eV per atom and volumes by 1.5% on average. Its competing phases and elements may have used any of our builds. Put on one zero, their energies agreed within 0.13 meV per atom in nine of ten, but about one magnetic run in fifty ended in another state."}, "notes": ["A learned potential took the relaxation's first steps, and DFT finished it. No distortion of lower symmetry was looked for, except any that an order of spins or orbitals brings, so the crystal may be unstable against one.", "The hull is built from a list of measured and predicted phases of these elements, in the same method. Most of those were relaxed by a learned potential and then loosely by DFT, which in a few left the potential's cell as it was.", "In our tests the cohesive energies of 22 transition metals missed by 0.4 eV per atom on average, and a compound carries its elements' errors in proportion.", "The states at the Fermi level are averaged over about 0.1 eV.", "The formation energy is relative to ω-Zr (lower in r²SCAN than its usual form), ω-Ti (lower in r²SCAN than its usual form) and fcc Al."], "caution": "Some of these results are doubtful; see the notes after them.", "values": {"formation_energy_eV_per_atom": -0.275, "energy_above_hull_meV_per_atom": 29, "cohesive_energy_eV_per_atom": 5.19, "band_gap_eV": 0.0, "states_at_fermi_level_per_eV_per_atom": 0.76, "unenhanced_sommerfeld_coefficient_mJ_per_K2_per_mol_of_atoms": 1.78, "density_g_per_cm3": 5.43, "volume_Å3_per_atom": 19.68, "magnetic_order": "antiferromagnetic", "kind_of_order_is_decided_in_this_method": true, "net_moment_μB_per_formula_unit": 0.0, "dimensions_of_bonding": 3, "is_polar": false, "nearest_neighbours_Å": {"Zr–Al": 3.01, "Zr–Ti": 3.01}, "neighbours": {"Zr": "4 Ti at 3.01 Å, 4 Al at 3.01 Å and 4 Zr at 3.07 Å [cuboctahedron]", "Ti": "8 Zr at 3.01 Å and 4 Al at 3.07 Å [cuboctahedron]", "Al": "8 Zr at 3.01 Å and 4 Ti at 3.07 Å [cuboctahedron]"}, "lowest_mixture_of_other_formulas": [{"formula": "Zr3Al", "space_group": "Pm-3m", "share_of_atoms": 0.667, "formation_energy_eV_per_atom": -0.309, "structure_is_from": "the Materials Project"}, {"formula": "Ti3Al", "space_group": "P6_3/mmc", "share_of_atoms": 0.333, "formation_energy_eV_per_atom": -0.296, "structure_is_from": "the Materials Project"}], "energy_above_that_mixture_meV_per_atom": 29}, "structure": {"cell": {"a": 4.338, "c": 4.183}, "sites": [["Zr", "2e", 0, 0.5, 0.5], ["Ti", "1a", 0, 0, 0], ["Al", "1c", 0.5, 0.5, 0]], "relaxed_in": "r²SCAN", "before_relaxation": {"source": "a calculated one from the Alexandria database", "space_group": "P4/mmm", "cell": {"a": 4.317, "c": 4.204}, "sites": [["Zr", "2e", 0, 0.5, 0.5], ["Ti", "1a", 0, 0, 0], ["Al", "1c", 0.5, 0.5, 0]]}}, "notes_on_the_results": {"notes": ["Learned potentials relaxed some other structures of this formula and put them higher, and DFT didn't calculate them. The nearest is in space group Fm-3m, and is estimated to lie about 85 meV per atom higher.", "The relaxed crystal is itself among the listed phases, one from Alexandria.", "Only some starts reach its moments, and DFT often gives such a metal moments that the real one lacks, so this one's may not be real."]}, "run_times": {"relaxation_and_ground_state": ["The learned potential PET-MAD, first guess at the structure, which DFT may not use (4 atoms): 13 s on 4 vCPUs (AMD EPYC).", "r²SCAN single point, 11 runs: from 8 s (4 atoms, 384 k-points, light settings) to 29 s (8 atoms, 192 k-points, spin-polarised, light settings) on 4 vCPUs (Intel Xeon), summing to 3.0 min.", "r²SCAN single point (8 atoms, 1,408 k-points, spin-polarised): 30 s on 16 vCPUs (Intel Xeon).", "r²SCAN relaxation, 4 runs (4 atoms, 432 k-points, spin-polarised, 5 steps): 25 to 33 s each on 4 vCPUs (Intel Xeon), summing to 1.9 min.", "r²SCAN relaxation, 3 runs: from 13 s (4 atoms, 2,662 k-points, 5 steps) to 18 s (4 atoms, 2,816 k-points, 4 steps) on 16 vCPUs (Intel Xeon), summing to 48 s.", "r²SCAN single point with band energies (8 atoms, 1,408 k-points, bands at 250 k-points, spin-polarised): 64 s on 16 vCPUs (Intel Xeon).", "Together these used 58 vCPU-minutes."]}}